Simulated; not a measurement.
{"formula": "Rb5GaI6", "space_group": "C2/m", "property": "relaxed structure and formation energy", "method": {"name": "r²SCAN+rVV10", "program": "our DFT code"}, "notes": ["A learned potential took the relaxation's first steps, and DFT finished it. No distortion of lower symmetry was looked for, except any that an order of spins or orbitals brings, so the crystal may be unstable against one.", "The values with spin–orbit coupling rest on a further run, with no atom moved. All the others leave it out. In our tests on six compounds, our DFT code and VASP differed by 0.01 eV per atom on average in the coupling's effect on the formation energy.", "The hull is built from a list of measured and predicted phases of these elements, in the same method. Most of those were relaxed by a learned potential and then loosely by DFT, which in a few left the potential's cell as it was.", "A label such as Rb1 counts that element's sites, in the structure's order.", "The formation energy is relative to bcc Rb, α-Ga and solid I₂.", "Our list of phases has no other structure of this formula, so none was compared.", "The gap of a halide in r²SCAN+rVV10 is typically 25 to 35% too narrow, by our tests."], "values": {"formation_energy_eV_per_atom": -1.455, "energy_above_hull_meV_per_atom": 49, "cohesive_energy_eV_per_atom": 2.78, "band_gap_eV": 3.97, "gap_is_direct": true, "least_direct_gap_eV": 3.97, "density_g_per_cm3": 3.77, "volume_Å3_per_atom": 46.24, "magnetic_order": "none", "formation_energy_with_spin_orbit_eV_per_atom": -1.442, "band_gap_with_spin_orbit_eV": 3.87, "least_direct_gap_with_spin_orbit_eV": 3.87, "dimensions_of_bonding": 3, "is_polar": false, "nearest_neighbours_Å": {"Ga–I": 3.41, "Rb–I": 3.59}, "neighbours": {"Rb1": "6 I (4 at 3.59 and 2 at 3.76 Å) [RbI₆ octahedron, angles 84 to 96°]", "Rb2": "6 I (2 at 3.59, 2 at 3.62 and 2 at 3.72 Å) [RbI₆ octahedron, angles 84 to 94°]", "Rb3": "6 I (2 at 3.60 and 4 at 3.61 Å) [RbI₆ octahedron, angles 84 to 93°]", "Ga": "6 I (4 at 3.41 and 2 at 3.42 Å) [GaI₆ octahedron]", "I1": "1 Ga at 3.42 Å and 5 Rb (2 at 3.61, 2 at 3.62 and 1 at 3.76 Å)", "I2": "1 Ga at 3.41 Å and 5 Rb at 3.59 to 3.72 Å"}, "lowest_mixture_of_other_formulas": [{"formula": "RbI", "space_group": "Fm-3m", "share_of_atoms": 0.75, "formation_energy_eV_per_atom": -1.71, "structure_is_from": "the Materials Project"}, {"formula": "RbGaI3", "space_group": "P2_1/c", "share_of_atoms": 0.208, "formation_energy_eV_per_atom": -1.062, "structure_is_from": "Alexandria"}, {"formula": "Ga", "share_of_atoms": 0.042}], "energy_above_that_mixture_meV_per_atom": 49}, "structure": {"cell": {"a": 8.795, "b": 15.23, "c": 8.791, "beta": 109.54}, "sites": [["Rb", "2a", 0, 0, 0], ["Rb", "4g", 0, 0.3284, 0], ["Rb", "4h", 0, 0.1651, 0.5], ["Ga", "2d", 0, 0.5, 0.5], ["I", "4i", 0.2662, 0, 0.7421], ["I", "8j", 0.237, 0.3418, 0.7381]], "relaxed_in": "r²SCAN+rVV10", "before_relaxation": {"source": "a calculated one from the Alexandria database", "space_group": "C2/m", "cell": {"a": 9.012, "b": 15.606, "c": 9, "beta": 109.55}, "sites": [["Rb", "2a", 0, 0, 0], ["Rb", "4g", 0, 0.3311, 0], ["Rb", "4h", 0, 0.1664, 0.5], ["Ga", "2d", 0, 0.5, 0.5], ["I", "4i", 0.2655, 0, 0.7376], ["I", "8j", 0.238, 0.342, 0.7399]]}}, "notes_on_the_results": {"notes": ["No moments survive from a start with parallel spins.", "The band gap is direct, at the zone-boundary point k = (0, 0, 0.5). Here k is in the reciprocal axes of the conventional cell."], "on_the_method": {"known_error": "On compounds with a large volume per atom in our tests, it missed measured formation enthalpies by 0.06 eV per atom and volumes by 1.7% on average. Its competing phases and elements may have used any of our builds. Put on one zero, their energies agreed within 0.13 meV per atom in nine of ten, but about one magnetic run in fifty ended in another state."}}, "run_times": {"relaxation_and_ground_state": ["The learned potential PET-MAD, first guess at the structure, which DFT may not use (12 atoms): 8 s on 4 vCPUs (AMD EPYC).", "Our DFT code, r²SCAN+rVV10 single point (12 atoms, 3×3×3 k-mesh, spin-polarised): 9 s on 16 vCPUs (Intel Xeon).", "Our DFT code, r²SCAN+rVV10 single point (12 atoms, 18 k-points): 12 s on 4 vCPUs (Intel Xeon).", "Our DFT code, r²SCAN+rVV10 relaxation, 2 runs (12 atoms): 10 s (80 k-points, 2 steps) and 13 s (3×3×3 k-mesh, 5 steps) on 16 vCPUs (Intel Xeon).", "Our DFT code, r²SCAN+rVV10 single point with band energies, 3 runs (12 atoms, 3×3×3 k-mesh): from 8 s (bands at 33 k-points) to 13 s (bands at 25 k-points) on 16 vCPUs, summing to 30 s.", "Our DFT code, r²SCAN+rVV10+SOC single point with band energies (12 atoms, 18 k-points, bands at 11 k-points): 25 s on 16 vCPUs (Intel Xeon).", "Together these used 25 vCPU-minutes."]}}